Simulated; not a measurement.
{"formula": "BaCo2Si2O7", "space_group": "C2/c", "property": "band gap", "method": {"name": "HSE06, without phonons or spin–orbit coupling", "program": "dft", "known_error": "In our tests on 44 magnetic insulators of 3d metals, HSE06 missed the measured gap, mostly an edge of absorption, by 0.7 eV on average, and was usually too wide."}, "notes": ["The least direct gap is taken within one spin.", "Excitations within a partly filled d shell can absorb light far below this gap.", "The remaining notes are on the crystal's structure and ground state.", "r²SCAN+U can choose the wrong magnetic order, or give one to a crystal that really has none."], "structure": {"cell": {"a": 7.246, "b": 12.814, "c": 13.745, "beta": 90.22}, "sites": [["Ba", "8f", 0.1982, 0.0185, 0.1222], ["Co", "4e", 0, 0.229, 0.25], ["Co", "4e", 0, 0.7728, 0.25], ["Co", "8f", 0.0315, 0.2294, 0.5105], ["Si", "8f", 0.1765, 0.3938, 0.6186], ["Si", "8f", 0.2097, 0.3773, 0.134], ["O", "8f", 0.0043, 0.3185, 0.8668], ["O", "8f", 0.0726, 0.2786, 0.1156], ["O", "8f", 0.0879, 0.4867, 0.1221], ["O", "8f", 0.1238, 0.111, 0.9436], ["O", "8f", 0.1692, 0.1153, 0.2977], ["O", "8f", 0.219, 0.1357, 0.7544], ["O", "8f", 0.2494, 0.1357, 0.489]], "relaxed_in": "r²SCAN+U (U = 2.3 eV on Co)", "starting_structure": "a measured one from the Crystallography Open Database"}, "values": {"band_gap_eV": 4.61, "gap_type": "between opposite spins", "valence_top_at": "Γ", "conduction_bottom_at": "Γ", "least_direct_gap_eV": 4.65, "least_direct_gap_at": "Γ", "sizes_of_the_largest_moments_within_atomic_spheres_μB": {"Co": 2.57}}, "ground_state": {"method": "r²SCAN+U", "program": "dft", "energy_above_hull_meV_per_atom": 0, "band_gap_eV": 3.52, "magnetic_order": "ferrimagnetic"}, "notes_on_the_results": {"notes": ["The valence top is in the spin of the negative moments, and the conduction bottom in the other.", "The remaining notes are on the crystal's structure and ground state.", "Its opposed Co moments are equal, as in an antiferromagnet, and it counts as ferrimagnetic only because no symmetry relates their sites."]}, "run_times": {"this_property": ["HSE06 single point with band energies (48 atoms, 12 k-points, bands at 4 k-points, spin-polarised): 1.8 min on 32 vCPUs (AMD EPYC)."]}}